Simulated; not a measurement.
{"formula": "Ir2MnGa", "space_group": "P4/mmm", "property": "Mössbauer parameters", "of": {"nucleus": "193Ir"}, "method": {"name": "r²SCAN", "program": "dft", "known_error": "These runs use the DFT code's usual PAW data, as the ground state did."}, "notes": ["The hyperfine field rests on the calculated magnetic order, leaves out its orbital and dipolar parts, which can be as large, and isn't given as a value. It has hardly been tested at this nucleus, and may be several times off.", "Spin–orbit coupling is left out, which can move the gradients at and beside Ir. In our tests it moved some heavy elements' by next to nothing, and Bi's in Bi₂Se₃ by over half.", "The gradients are those of the magnetic state, whose order, uneven filling of the orbitals or slight distortion can give a site a gradient or an asymmetry that the structure's symmetry forbids.", "The remaining notes are on the crystal's structure and ground state.", "A non-collinear magnetic order, of which none was calculated, may be lower.", "r²SCAN can give a metal moments that are too large, or that the real one lacks, and can choose the wrong order."], "caution": "The crystal's structure or ground state is in some doubt; see the notes after the results.", "structure": {"cell": {"a": 3.023, "c": 6.09}, "sites": [["Ir", "2g", 0, 0, 0.2573], ["Mn", "1c", 0.5, 0.5, 0], ["Ga", "1d", 0.5, 0.5, 0.5]], "relaxed_in": "r²SCAN", "starting_structure": "a calculated one from the Open Quantum Materials Database"}, "values": {"sites": {"Ir": {"isomer_shift_mm_per_s": -0.62, "quadrupole_splitting_mm_per_s": -0.22, "Vzz_1e21_V_per_m2": -1.35, "asymmetry": 0.48, "Vzz_axis": "at 35° to its shortest bond (to Ga)", "contact_hyperfine_field_T": null}}}, "ground_state": {"method": "r²SCAN", "program": "dft", "energy_above_hull_meV_per_atom": 32, "magnetic_order": "antiferromagnetic"}, "notes_on_the_results": {"notes": ["The parameters are for atoms at rest. Velocities are for the γ ray of 73 keV. The splitting has the sign of eQVzz, for the ground level's tabulated quadrupole moment Q of +751 mb (Stone, IAEA, INDC(NDS)-0833, 2021).", "At Ir, a coarser mesh of k-points changes the quadrupole splitting by 0.04 mm/s.", "At Ir the calculation gives a contact hyperfine field of size 23.0 T.", "By Löwdin's projections in the DFT code, Ir's d orbitals hold 8.17 electrons, and dxy + dx²−y² − (dxz + dyz)/2 − dz² is −0.03, with z along the axis of Vzz. These counts move charge from anions to cations, so they compare only between sites with like neighbours, and to about 0.03 electron. A positive imbalance makes Vzz more positive, but uneven p orbitals, which aren't counted, often outweigh it.", "The isomer shift is against Ir metal, from the density at the nucleus by a straight line that is fitted to the measured shifts of 7 sites. So few sites make the known error itself unsure, and five of them are complex ions, which we calculated in salts of our own choice.", "The remaining notes are on the crystal's structure and ground state.", "The crystal lies 32 meV per atom above another structure of this formula, one from the Materials Project in space group Fm-3m.", "In its magnetic order, a distortion shifts atoms by up to 0.02 Å, which is averaged out in the structure that is given."]}, "run_times": {"this_property": ["r²SCAN single point with electric field gradients (16 atoms, 864 k-points, spin-polarised): 1.9 min on 16 vCPUs (Intel Xeon).", "r²SCAN single point with electric field gradients on a coarser k-mesh as a check (16 atoms, 384 k-points, spin-polarised): 47 s on 16 vCPUs (Intel Xeon).", "r²SCAN single point (16 atoms, 1,024 k-points, spin-polarised): 2.2 min on 16 vCPUs (Intel Xeon).", "Together these used 78 vCPU-minutes."]}}